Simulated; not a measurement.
{"material": "amorphous Ca₅₉Zr₂₀Mg₁₆P₅", "nominal_atomic_percent": {"Ca": 59.0, "Mg": 16.0, "P": 5.0, "Zr": 20.0}, "how_its_cells_were_made": "The learned potential PET-MAD-S 1.6 cooled 6 melts of about 100 atoms (starting temperature 1700 to 2100 K) at 19 to 23 K/ps, with its pressure corrected to DFT's, to 45% of their starting temperature, and then to 300 K in a few ps. VASP, in r²SCAN at one k-point, without spin, then relaxed each glass's atoms and volume at 0 K. So fast a quench leaves more disorder than a real glass has, and the composition may really crystallise or unmix.", "caution": "Some of these results are doubtful; see the notes after them.", "cell": "Number 1 of 6. One cell's values scatter about the glass's.", "atoms_in_the_cell": {"Ca": 58, "Mg": 16, "P": 4, "Zr": 20}, "structure": {"method": "A learned potential's quench, relaxed in r²SCAN by VASP.", "cubic_cell_side_angstrom": 14.906, "positions_angstrom": {"Ca": [[12.09, 6.43, 4.32], [1.55, 2.97, 9.95], [3.16, 9.46, 2.66], [1.9, 5.58, 0.85], [8.83, 2.03, 0.06], [14.67, 3.61, 3.45], [5.01, 5.8, 3.47], [8.66, 10.96, 5.74], [5.74, 4.15, 14.71], [14.74, 11.3, 2.28], [5.68, 12.07, 10.9], [5.03, 11.94, 7.17], [3.38, 3.54, 6.25], [5.41, 11.46, 14.49], [1.5, 10.38, 6.19], [1.98, 14.06, 7.8], [10.47, 9.47, 2.63], [8.53, 2.83, 9.43], [2.89, 1.92, 2.53], [13.6, 0.9, 7.74], [6.36, 5.61, 8.08], [6.51, 2.42, 3.15], [1.4, 6.81, 4.83], [2.59, 6.73, 8.57], [8.58, 13.08, 0.81], [11.15, 3.52, 2.3], [5.45, 7.64, 14.82], [7.76, 14.42, 7.24], [6.22, 13.22, 3.61], [6.83, 9.56, 2.73], [2.27, 10.41, 10.01], [13.88, 7.88, 7.86], [14.02, 0.33, 11.78], [8.59, 6.02, 1.75], [1.99, 13.33, 0.02], [8.46, 7.25, 5.26], [14.5, 1.83, 0.25], [11.72, 12.82, 3.0], [9.39, 0.59, 4.0], [1.84, 9.5, 14.03], [5.31, 3.51, 11.22], [14.19, 7.93, 1.88], [4.96, 0.96, 8.81], [4.92, 8.52, 5.98], [12.04, 3.36, 10.12], [14.67, 4.38, 7.21], [13.91, 12.06, 8.9], [2.6, 6.19, 12.2], [10.67, 5.65, 7.66], [2.64, 13.2, 3.92], [11.24, 13.29, 6.66], [2.56, 2.5, 13.55], [12.75, 10.09, 5.38], [5.36, 0.31, 0.14], [10.58, 14.48, 10.07], [2.95, 14.3, 11.56], [10.92, 9.59, 8.92], [7.48, 0.26, 11.98]], "Mg": [[9.13, 3.98, 4.95], [7.86, 8.68, 8.24], [0.32, 12.02, 12.23], [10.37, 1.67, 7.06], [4.58, 9.24, 12.17], [11.77, 0.52, 1.2], [4.59, 0.51, 5.54], [12.1, 3.4, 5.61], [8.61, 11.75, 9.34], [5.22, 8.81, 9.37], [8.81, 4.05, 12.33], [13.96, 9.31, 11.05], [13.42, 13.19, 14.61], [10.8, 14.35, 13.38], [6.85, 2.61, 6.43], [6.13, 6.64, 11.53]], "P": [[11.72, 6.93, 10.02], [10.01, 1.69, 11.96], [3.12, 11.62, 12.56], [10.43, 4.89, 14.63]], "Zr": [[11.73, 2.77, 13.54], [7.9, 9.26, 11.41], [10.96, 11.08, 14.55], [8.74, 6.85, 13.31], [11.61, 5.72, 12.38], [14.08, 7.16, 13.53], [14.19, 6.24, 10.54], [14.3, 4.23, 12.56], [13.37, 9.99, 13.96], [11.29, 7.58, 0.03], [13.19, 5.0, 0.22], [0.88, 1.05, 5.22], [12.0, 11.75, 11.86], [8.99, 11.79, 12.48], [8.59, 9.49, 14.45], [14.44, 13.35, 5.3], [12.82, 0.77, 4.39], [14.85, 14.67, 2.68], [9.11, 6.67, 10.4], [10.9, 8.79, 12.23]]}}, "density": {"method": "The volume that VASP's r²SCAN gave after the learned potential's quench.", "known_error": "Against 31 measured amorphous metals it was 3% high on average, and its root-mean-square error in a change was 9%.", "g_per_cm3": 2.34}, "resistivity": {"method": "Calculated by the Kubo–Greenwood formula, in r²SCAN without spin, by our plane-wave PAW DFT code, at 500 eV on a shifted 3×3×3 mesh. The formula's delta function is broadened to a half-width of 0.1 eV at 1/e of its height. The conductivity is averaged over the axes. The structure is VASP's relaxed one, with no thermal motion, so the temperature enters only by the Fermi function. Spin–orbit coupling, localisation beyond the cell, and a real sample's impurities, voids and surfaces are left out.", "known_error": "It narrowly missed our bar on 93 measured amorphous metals with under 40% of Mn, Fe and Co. It was about 10% low on average, and the root-mean-square error of the logarithm was 26% (32% among films), against 53% for one constant. By a split made afterwards, the 71 that are based on transition metals give 21% against 28%, with 83% of clearly different pairs in the right order, where our bar is 85%. All ten that measure over 300 µΩ cm came out at 0.4 to 0.7 of that. Only one of the 93 held nitrogen, and none was a boride or phosphide of an early transition metal.", "at_300_k_microohm_cm": 152.0, "at_other_broadenings_microohm_cm": {"0.05 eV": 163.0, "0.2 eV": 152.0, "0.4 eV": 164.0}, "notes_on_the_results": {"cautions": ["Among the checked alloys that were calculated at 100 to 200 µΩ cm, one constant did as well as this method (22%), so a small difference from another such alloy may not be real."]}}, "density_of_states": {"method": "Our sums over the same levels, in r²SCAN without spin, by our plane-wave PAW DFT code, each broadened by exp(−x²/s²) with s = 0.15 eV, and counting both spins.", "known_error": "It wasn't checked against measurements. A measured Sommerfeld coefficient is larger than the bare one, by the electrons' coupling to vibrations and spins.", "at_the_fermi_level_per_ev_and_atom": 0.95}, "notes_on_the_results": {"caution": ["Some or all of this alloy's cells have partly unmixed, into domains about as wide as a cell. So the values can depend on the cell's size, and needn't be a uniform glass's."]}, "run_times": ["r²SCAN ground state and Kubo–Greenwood sums in our DFT code (98 atoms): 470 s on 16 vCPUs (AMD EPYC)."]}